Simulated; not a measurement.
{"formula": "Li2PdP2O7", "space_group": "Imma", "property": "orbital make-up of the electronic states", "method": {"name": "r²SCAN, with Löwdin's projections of the states", "program": "our DFT code", "known_error": "In our tests on 61 crystals, our DFT code and VASP agreed within 0.05 eV on a centre and 1 point on a share nine times in ten, but another choice of orbitals often changes a share by 10 to 60% of itself, and typically moves a centre by 0.1 eV, or by 0.3 for an early metal's d and 0.7 for a metal's p."}, "notes": ["Our DFT code projects the states on free atoms' orbitals, made orthogonal by Löwdin's method, and our own script averages over energy, so counts and shares are approximate.", "A shell's centre is the mean energy of the middle 80% of its filled states, over all its element's atoms, and its marks are the means around their 10% and 90% points. Its count includes its share of the bonds, so a formally empty shell has one too.", "Energies are from the valence-band top, and states are counted down to −12 eV. A shell may have gaps between its marks, so its centre is a mean and needn't be a level. Weight in a distant band can pull a mark far out, and the centre too.", "The shares of the highest filled and the lowest empty state are means over any states that are degenerate with them. Those within 0.3 eV can differ, since a flatter band nearby can outweigh that state.", "The rest of the states lies in shells that aren't named, such as most elements' outer s, or in no orbital, as between the atoms. Most metals' empty p shells aren't projected on, so their neighbours' counts and shares take in part of that weight.", "The remaining notes are on the crystal's structure and ground state.", "In our tests on compounds of Rh, Ir, Pd, Pt or Au with oxygen or a halogen, the gap in r²SCAN was typically 30 to 50% narrower than HSE06's, which may itself be too wide."], "caution": "Some of these results are doubtful; see the notes after them.", "structure": {"cell": {"a": 6.389, "b": 13.036, "c": 7.177}, "sites": [["Li", "8g", 0.25, 0.0212, 0.25], ["Pd", "4c", 0.25, 0.25, 0.25], ["P", "8h", 0, 0.1399, 0.5549], ["O", "4e", 0, 0.25, 0.6554], ["O", "8h", 0, 0.0585, 0.7018], ["O", "16j", 0.2003, 0.1352, 0.4351]], "relaxed_in": "r²SCAN", "starting_structure": "a calculated one from the Materials Project"}, "values": {"filled_shells": {"Pd 4d": {"electrons_per_atom": 8.6, "centre_eV": -2.28, "lower_mark_eV": -6.2, "upper_mark_eV": -0.8}, "P 3p": {"electrons_per_atom": 1.1, "centre_eV": -7.13, "lower_mark_eV": -10.3, "upper_mark_eV": -4.1}, "O 2p": {"electrons_per_atom": 5.0, "centre_eV": -4.78, "lower_mark_eV": -8.3, "upper_mark_eV": -2.5}}, "shares_within_0.3_eV_of_the_valence_band_top_percent": {"Pd 4d": 78, "O 2p": 14, "the rest": 7}, "shares_within_0.3_eV_of_the_conduction_band_bottom_percent": {"Pd 4d": 55, "O 2p": 33, "P 3p": 3, "the rest": 9}, "shares_of_the_highest_filled_state_percent": {"Pd 4d": 79, "O 2p": 14, "the rest": 6}, "shares_of_the_lowest_empty_state_percent": {"Pd 4d": 56, "O 2p": 29, "P 3p": 4, "the rest": 10}}, "ground_state": {"method": "r²SCAN", "program": "our DFT code", "energy_above_hull_meV_per_atom": 7, "magnetic_order": "none"}, "notes_on_the_results": {"notes": ["What a shell has below the lowest energy that is counted, as in the 2s bands of N, O and F, is left out, so its count can be short. That limit may run through a band here, so the marks and centres of P 3p may depend on it.", "The remaining notes are on the crystal's structure and ground state.", "The crystal lies 7 meV per atom above another structure of this formula, one built by analogy with a form of Na₂PdP₂O₇, in space group Imma too but with its atoms arranged differently."]}, "run_times": {"this_property": ["Our DFT code, r²SCAN single point with density of states (24 atoms, 5×5×5 k-mesh, 10×10×10 k-mesh for the density of states): 38 s on 16 vCPUs (AMD EPYC)."]}}